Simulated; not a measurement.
{"formula": "WO3", "space_group": "P2_1/c", "property": "self-trapping of a carrier as a small polaron", "of": {"carrier": "electron"}, "method": {"name": "r²SCAN supercell at one k-point, searched from several distortions in PBEsol, with the carrier's self-interaction avoided by taking its energy from an orbital of the distorted, neutral cell and its forces from a run with a twentieth of it", "program": "VASP 6.6.1, with our DFT code for the permittivities", "known_error": "In 34 cases in oxides and halides, of which only three were free holes, it agreed with measurement on whether a carrier traps itself."}, "notes": ["A starting distortion around a single atom was calculated for W, and for no other element.", "Only a few of the crystal's bonds and sites were distorted, so a trap elsewhere isn't ruled out.", "The values leave out spin–orbit coupling.", "The remaining notes are on the crystal's structure and ground state.", "The gap in r²SCAN is typically 20 to 30% too narrow, by our tests."], "structure": {"cell": {"a": 7.341, "b": 7.554, "c": 10.603, "beta": 133.12}, "sites": [["W", "4e", 0.0331, 0.0301, 0.2807], ["W", "4e", 0.4688, 0.5255, 0.7168], ["O", "4e", 0.0229, 0.2406, 0.7353], ["O", "4e", 0.2134, 0.0106, 0.9951], ["O", "4e", 0.2238, 0.0355, 0.5055], ["O", "4e", 0.2787, 0.5339, 0.2787], ["O", "4e", 0.2801, 0.5336, 0.7807], ["O", "4e", 0.5026, 0.7405, 0.2206]], "relaxed_in": "r²SCAN", "starting_structure": "a measured one from the Crystallography Open Database"}, "values": {"trapping_energy_eV": 0.0}, "ground_state": {"method": "r²SCAN", "program": "our DFT code", "energy_above_hull_meV_per_atom": 0, "magnetic_order": "none"}, "notes_on_the_results": {"notes": ["The supercell has 64 atoms, and its images lie 10.5 Å apart. In that cell, at one mean-value k-point, away from Γ, VASP relaxed three starting distortions with PBEsol, in which none bound the electron, and then the likeliest of them with r²SCAN. In r²SCAN, at that k-point, the undistorted cell's lowest empty orbital is 86% on W and 14% on O, counting only what lies within spheres about the atoms, which would miss much of it if it is s-like.", "No self-trapped electron was found. From the likeliest starting structure it spread too far to count as localised in both functionals, even when the forces that it exerts on the atoms were artificially increased. So the trapping energy is given as 0. A large polaron, wider than the cell, isn't ruled out."]}, "run_times": {"this_property": ["Our DFT code, r²SCAN DFPT Γ-point phonons, permittivity and Born charges with their ground state (32 atoms, 36 k-points, 36-point k-mesh for the density and further k-points of its own for the field's response): 10 s on one H100 GPU.", "Our DFT code, r²SCAN DFPT Γ-point phonons with their ground state (32 atoms, 128 k-points): 2.9 min on 16 vCPUs (AMD EPYC).", "pydefect, finite-size charge corrections, 4 runs: 3 to 5 s each on 4 vCPUs (Intel Xeon), summing to 16 s."]}}